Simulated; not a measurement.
{"subject": "Diffusion of one In adatom at a close-packed step of Ta(110)", "series": ["Adatoms at a close-packed step of Ta(110), in which the adatom changes", "In adatoms at a close-packed step of metals' bcc (110) faces, in which the substrate's metal changes"], "substrate": "The cell has Ta₈₀ and one adatom, in 11.37 × 12.28 Å at 90°, and is 25.1 Å high. It was cut from the bcc crystal (a = 3.281 Å in PBEsol), with close-packed rows along x, and its lowest 40 atoms are held. The slab is the vicinal (5 4 1) face, whose straight steps have no kinks and lie only four or five rows apart. The clean slab was relaxed in each semilocal method, also from one random shake, which found nothing lower by over 0.02 eV. No other reconstruction was tried, whatever the real face does.", "method": {"PBEsol": "Plane-wave PAW in the DFT code, with a cutoff of 420 eV (the middle of a smooth one), 3 × 3 k-points centred on Γ, Gaussian smearing of 0.15 eV extrapolated to zero, and a dipole correction. Sites and saddles were run without spin, unless a test of each found a lower magnetic state. Each site and saddle is converged to 0.03 eV/Å on DFT's own forces, and each saddle's DFT curvature along its path is negative or nearly zero, unless a doubt says otherwise. Forces had an SCF tolerance of 1e-6 eV an atom, which is looser than the default. Each energy had the default, and the program's search for lower electronic states. In a magnetic slab that search keeps the order of the slab's moments.", "r²SCAN+rVV10": "Converged in the same way at its own lattice constant (+0.4%), with a cutoff of 450 eV. Its points began at PBEsol's, and it had no search of its own for other sites or paths.", "RPBE": "Converged in the same way at its own lattice constant (+1.8%), with a cutoff of 420 eV. Its points began at PBEsol's, and it had no search of its own for other sites or paths.", "search": "The learned potential PET-MAD-S v1.6.0, corrected to this case's 37 PBEsol points, proposed the structures. From 26 unlike places it found 4 sites and traced 5 paths between sites, and 2 exchanges with one surface atom, of which DFT followed the lowest if it came within about 0.6 eV of the hops. Every energy here is DFT's, but which sites a saddle joins, and the stability of each point in other directions, rest on that corrected potential.", "left_out": "The energies have no zero-point or thermal part, and no spin–orbit coupling. The cell is neutral, and the surface has no defects but those named."}, "known_errors": ["Against 5 measured barriers along steps, r²SCAN+rVV10's median error is 35% (0.27 eV), and against 10 measured Ehrlich–Schwoebel barriers it is 0.15 eV (120% of their mean size), with 0.68 eV the worst. PBEsol's are 39% and 136%, and RPBE's 30% and 98%. Always guessing the median measured value would err by 18% and 0.05 eV (44%), so both miss our marks. It was noticed afterwards that one measured descent probably counts from a trap at the step's brink. Counted so, r²SCAN+rVV10's median error falls to 0.10 eV (85%), which still misses. Real steps have kinks, at which descent can be easier. On flat faces, mostly of metals, r²SCAN+rVV10's barriers have a median error of 26% against 87 measurements, which misses our mark of 20%.", "Against 26 measured adsorption energies of metal atoms, nearly all on metals, r²SCAN+rVV10's median error is 26% (0.53 eV; always guessing the measured median gives 15%), and it binds too strongly in 21. That misses our mark of 10%.", "A harder search from other starts, begun on another potential, was made for 7 random cases of this sort (1 slower one had not ended, and may do worse). It changed none of 27 barriers by over 0.03 eV, and 1 more had a value in only one of the searches. Rearranged structures are only met by chance, and it met one over 0.1 eV below the usual search's lowest in none of those cases.", "In 4 random cases at steps, one more layer with a finer k-mesh and more vacuum changed barriers by a mean of 0.02 eV (4% of their mean size) and at most 0.05 eV, and adsorption energies by a mean of 0.01 eV (1% or less of their mean size) and at most 0.01 eV. It changed one case's Ehrlich–Schwoebel barriers by more, from +0.09 to -0.06 eV by a hop, and from -0.07 to -0.16 by exchange. Wider terraces weren't tried. "], "meanings": "An adsorption energy is from the clean slab and the free atom, and is negative where the atom binds. The terrace's hop runs along the step, between the first and second rows behind the edge's own. A barrier for descending counts from the lowest site at the brink, or from the terrace's if the brink has none. An Ehrlich–Schwoebel barrier is the descent's saddle less that of the terrace's hop. In an exchange the adatom takes the place of an atom of the edge, and pushes it out to the step's foot. Exchange on the terrace and along the foot isn't covered, though on some (100) faces it is the terrace's easier move.", "doubts": ["Some of these results are doubtful; see the notes after them."], "energies_eV": {"barrier for hopping on the terrace": {"PBEsol": 0.127, "r²SCAN+rVV10": 0.13, "RPBE": 0.056}, "barrier for hopping along the step's foot": {"PBEsol": 0.244, "r²SCAN+rVV10": 0.256, "RPBE": 0.18}, "barrier for descending by a hop": {"PBEsol": 0.562, "r²SCAN+rVV10": 0.632, "RPBE": 0.457}, "Ehrlich–Schwoebel barrier, by a hop": {"PBEsol": 0.394, "r²SCAN+rVV10": 0.423, "RPBE": 0.341}, "barrier for descending by exchange": {"PBEsol": 0.771, "r²SCAN+rVV10": 0.697, "RPBE": 0.795}, "Ehrlich–Schwoebel barrier, by exchange": {"PBEsol": 0.603, "r²SCAN+rVV10": 0.488, "RPBE": 0.679}, "energy at the step's foot, from the terrace": {"PBEsol": -0.77, "r²SCAN+rVV10": -0.815, "RPBE": -0.585}, "adsorption energy at the step's foot": {"PBEsol": -3.85, "r²SCAN+rVV10": -3.942, "RPBE": -2.973}}, "agreement_between_methods": ["The barrier for hopping along the step's foot spans 0.076 eV among these 3 methods, or 34% of their mean size.", "The adsorption energy at the step's foot spans 0.969 eV among these 3 methods, or 27% of their mean size.", "Of descent by a hop and descent by exchange, descent by a hop is lower in PBEsol, r²SCAN+rVV10 and RPBE.", "They agree on the sign of each energy that more than one of them gives."], "rates_per_second": {"about": "At 25, 100, 250 and 400 °C, for crossing one copy of that saddle from the site that its barrier counts from, by transition-state theory with no tunnelling or recrossing. Every method takes PBEsol's prefactors, which treat the adatom alone, on a held slab, as a quantum harmonic oscillator. The prefactors haven't been checked against measurements, and an error of 0.1 eV in a barrier changes a rate 49-fold at 25 °C and 5.6-fold at 400 °C.", "hopping on the terrace": {"prefactor": "1.3e12, 1.3e12, 1.3e12, 1.3e12 (from vibrations of 0.8, 1.8 and 2.9 THz at the site, and 1.1 and 2.7 THz across the saddle)", "note": "The barrier is under 3 kT from 25 °C in RPBE, and from 250 °C in PBEsol and r²SCAN+rVV10. The motion is then no longer by separate hops, and the rate is only a scale.", "PBEsol": "9.6e9, 2.6e10, 8.0e10, 1.5e11", "r²SCAN+rVV10": "8.5e9, 2.4e10, 7.5e10, 1.4e11", "RPBE": "1.5e11, 2.4e11, 3.9e11, 5.1e11", "fastest_over_slowest": "18, 10, 5.2, 3.6"}, "hopping along the step's foot": {"prefactor": "1.7e12, 1.7e12, 1.7e12, 1.7e12 (from vibrations of 1.6, 2.9 and 3.3 THz at the site, and 2.8 and 3.3 THz across the saddle)", "PBEsol": "1.3e8, 8.7e8, 7.7e9, 2.6e10", "r²SCAN+rVV10": "8.1e7, 6.0e8, 5.9e9, 2.1e10", "RPBE": "1.6e9, 6.4e9, 3.2e10, 7.7e10", "fastest_over_slowest": "19, 11, 5.4, 3.7"}, "descending by a hop": {"prefactor": "1.5e12, 1.5e12, 1.5e12, 1.5e12 (from vibrations of 0.9, 1.9 and 3.2 THz at the site, and 1.3 and 3.0 THz across the saddle)", "PBEsol": "4.8e2, 3.9e4, 5.8e6, 9.3e7", "r²SCAN+rVV10": "3.1e1, 4.4e3, 1.2e6, 2.8e7", "RPBE": "2.8e4, 1.0e6, 5.9e7, 5.7e8", "fastest_over_slowest": "9.1e2, 2.3e2, 49, 20"}, "descending by exchange": {"prefactor": "1.3e12, 1.3e12, 1.3e12, 1.3e12 (assumed to be that for hopping on the terrace, so these rates may be tenfold off or more)", "PBEsol": "1.2e-1, 5.2e1, 5.0e4, 2.3e6", "r²SCAN+rVV10": "2.2e0, 5.2e2, 2.6e5, 8.1e6", "RPBE": "4.9e-2, 2.5e1, 2.9e4, 1.5e6", "fastest_over_slowest": "45, 21, 8.8, 5.4"}}, "sites_and_saddles_in_PBEsol": {"terrace site": {"nearest_neighbours_A": "1 Ta at 2.86, 1 Ta at 2.89, 1 Ta at 3.12, 1 Ta at 3.35", "distance_beyond_the_edge's_row_A": -3.99, "height_over_the_edge's_row_A": 2.39, "most_displaced_atom_of_the_slab": "Ta, by 0.05 Å", "adatom's_Bader_charge_e": -0.05, "adatom's_Hirshfeld_moment_muB": 0.0, "change_in_the_work_function_eV": -0.14, "atoms_around_the_adatom_A": "In 0.00 0.00 0.00; Ta 1.10 0.81 -2.52; Ta -0.86 -1.90 -1.99; Ta -1.75 0.78 -2.46; Ta 1.97 -1.85 -1.97; Ta 0.17 3.40 -2.92; Ta 0.12 -0.93 -4.42"}, "saddle on the terrace": {"energy_over_the_terrace_site_eV": 0.127, "nearest_neighbours_A": "1 Ta at 2.89, 1 Ta at 2.94", "distance_beyond_the_edge's_row_A": -3.93, "height_over_the_edge's_row_A": 2.59, "most_displaced_atom_of_the_slab": "Ta, by 0.06 Å", "adatom's_Bader_charge_e": 0.05, "adatom's_Hirshfeld_moment_muB": 0.0, "change_in_the_work_function_eV": -0.17, "adatom's_rough_share_of_the_motion_along_the_path": 0.99, "atoms_around_the_adatom_A": "In 0.00 0.00 0.00; Ta -0.40 0.82 -2.74; Ta 0.55 -1.86 -2.22; Ta -2.29 -1.80 -2.18; Ta 2.45 0.78 -2.66; Ta -3.24 0.81 -2.69"}, "site at the brink": {"energy_over_the_terrace_site_eV": -0.042, "nearest_neighbours_A": "1 Ta at 2.84, 1 Ta at 2.90, 1 Ta at 3.20, 1 Ta at 3.22", "distance_beyond_the_edge's_row_A": -1.17, "height_over_the_edge's_row_A": 2.38, "most_displaced_atom_of_the_slab": "Ta, by 0.14 Å", "adatom's_Bader_charge_e": -0.06, "adatom's_Hirshfeld_moment_muB": 0.0, "change_in_the_work_function_eV": -0.05, "atoms_around_the_adatom_A": "In 0.00 0.00 0.00; Ta -0.78 -1.72 -2.12; Ta 1.03 0.98 -2.53; Ta -1.81 0.89 -2.48; Ta 2.00 -1.51 -2.02; Ta -3.63 -1.51 -2.09"}, "saddle of the descent by a hop": {"energy_over_the_terrace_site_eV": 0.521, "nearest_neighbours_A": "1 Ta at 2.88, 1 Ta at 2.93", "distance_beyond_the_edge's_row_A": 1.27, "height_over_the_edge's_row_A": 2.19, "most_displaced_atom_of_the_slab": "Ta, by 0.04 Å", "adatom's_Bader_charge_e": 0.09, "adatom's_Hirshfeld_moment_muB": 0.0, "change_in_the_work_function_eV": -0.13, "adatom's_rough_share_of_the_motion_along_the_path": 0.97, "atoms_around_the_adatom_A": "In 0.00 0.00 0.00; Ta -1.36 0.83 -2.40; Ta 1.49 0.84 -2.38; Ta 0.39 -1.04 -4.12; Ta 0.41 3.36 -2.78; Ta -4.23 0.84 -2.37; Ta -2.45 -1.03 -4.17"}, "saddle of the descent by exchange": {"energy_over_the_terrace_site_eV": 0.729, "nearest_neighbours_A": "1 Ta at 2.79, 1 Ta at 2.86, 1 Ta at 2.90, 1 Ta at 3.06, 1 Ta at 3.29", "distance_beyond_the_edge's_row_A": -0.68, "height_over_the_edge's_row_A": 1.55, "most_displaced_atom_of_the_slab": "Ta, by 1.60 Å, with its neighbours 1 Ta at 2.55, 1 Ta at 2.59, 1 In at 2.79, 1 Ta at 2.88 Å", "adatom's_Bader_charge_e": -0.32, "adatom's_Hirshfeld_moment_muB": 0.0, "change_in_the_work_function_eV": -0.05, "adatom's_rough_share_of_the_motion_along_the_path": 0.21, "atoms_around_the_adatom_A": "In 0.00 0.00 0.00; Ta 0.11 -2.51 -1.21; Ta -1.37 1.70 -1.85; Ta 1.60 1.66 -1.77; Ta 2.56 -0.99 -1.36; Ta -2.83 -0.86 -1.44; Ta 0.61 -0.22 -3.56"}, "site at the step's foot": {"energy_over_the_terrace_site_eV": -0.77, "nearest_neighbours_A": "1 Ta at 2.87, 1 Ta at 2.93, 1 Ta at 2.94, 2 Ta at 3.21, 1 Ta at 3.32", "distance_beyond_the_edge's_row_A": 2.74, "height_over_the_edge's_row_A": 0.2, "most_displaced_atom_of_the_slab": "Ta, by 0.15 Å", "adatom's_Bader_charge_e": -0.23, "adatom's_Hirshfeld_moment_muB": 0.0, "change_in_the_work_function_eV": 0.04, "atoms_around_the_adatom_A": "In 0.00 0.00 0.00; Ta 0.94 0.83 -2.58; Ta -0.91 2.71 -0.65; Ta -0.94 -1.91 -2.03; Ta -1.95 0.79 -2.42; Ta 1.87 2.52 -0.70; Ta 1.89 -1.83 -2.02"}, "saddle along the step's foot": {"energy_over_the_terrace_site_eV": -0.527, "nearest_neighbours_A": "1 Ta at 2.89, 1 Ta at 2.90, 1 Ta at 2.92", "distance_beyond_the_edge's_row_A": 2.82, "height_over_the_edge's_row_A": 0.34, "most_displaced_atom_of_the_slab": "Ta, by 0.11 Å", "adatom's_Bader_charge_e": -0.11, "adatom's_Hirshfeld_moment_muB": 0.0, "change_in_the_work_function_eV": 0.03, "adatom's_rough_share_of_the_motion_along_the_path": 0.96, "atoms_around_the_adatom_A": "In 0.00 0.00 0.00; Ta -0.69 0.88 -2.67; Ta 0.38 2.75 -0.83; Ta 0.38 -1.86 -2.22; Ta 2.17 0.84 -2.58; Ta -2.41 2.61 -0.86; Ta -2.45 -1.78 -2.17"}}, "clean_surface": {"work_function_eV": {"PBEsol": 4.48, "r²SCAN+rVV10": 4.53, "RPBE": 4.24}, "largest_Hirshfeld_moment_of_an_atom_muB": {"PBEsol": 0.0, "r²SCAN+rVV10": 0.38, "RPBE": 0.0}}, "free_atom": {"moment_muB": {"PBEsol": 1.0, "r²SCAN+rVV10": 1.0, "RPBE": 1.0}}, "notes_on_the_results": {"doubts": ["For the terrace site and saddle on the terrace, the program warned in r²SCAN+rVV10 that it couldn't confirm the electronic state as the lowest.", "The clean slab is magnetic in r²SCAN+rVV10 (up to 0.38 μB on an atom), but not in PBEsol and RPBE. That magnetism may be an error of the functional, which its values then carry."]}, "run_times": ["r²SCAN+rVV10 relaxation of a bulk metal in the DFT code (1 atoms): 12 s on 8 vCPUs (AMD EPYC).", "r²SCAN+rVV10 relaxation of a clean slab (80 atoms): 391 s on one H100.", "PBEsol relaxation of a bulk metal in the DFT code (1 atoms): 8 s on 8 vCPUs (AMD EPYC).", "PBEsol relaxation of a clean slab, 2 runs (80 atoms): 20 to 40 s each on one H100.", "search for sites and paths on the learned potential PET-MAD-S v1.6.0 (81 atoms): 197 s on 8 vCPUs (Intel Xeon).", "PBEsol single points that steer the search in the DFT code, 4 runs (81 atoms): 17 to 33 s each on one H100.", "search for sites and paths on the learned potential PET-MAD-S v1.6.0, corrected to the DFT points so far, 2 runs (81 atoms): 353 to 667 s each on 8 vCPUs (AMD EPYC, Intel Xeon).", "PBEsol points that settle a minimum, and its search for lower states, in the DFT code, 3 runs (81 atoms): 43 to 54 s each on one H100.", "PBEsol points that settle a saddle, and its search for lower states, in the DFT code, 4 runs (81 atoms): 50 to 66 s each on one H100.", "PBEsol single point of a clean slab, with the search for lower states, in the DFT code (80 atoms): 34 s on one H100.", "PBEsol states of a free atom in the DFT code (1 atoms): 49 s on 8 vCPUs (AMD EPYC).", "PBEsol single points for the adatom's vibrations in the DFT code, 6 runs (81 atoms): 27 to 39 s each on one H100.", "r²SCAN+rVV10 single point of a clean slab, with the search for lower states, in the DFT code (80 atoms): 180 s on one H100.", "r²SCAN+rVV10 states of a free atom in the DFT code (1 atoms): 169 s on 8 vCPUs (AMD EPYC).", "r²SCAN+rVV10 points that settle a minimum, and its search for lower states, in the DFT code, 3 runs (81 atoms): 176 to 271 s each on one H100.", "r²SCAN+rVV10 points that settle a saddle, and its search for lower states, in the DFT code, 4 runs (81 atoms): 162 to 394 s each on one H100.", "RPBE relaxation of a bulk metal in the DFT code (1 atoms): 9 s on 8 vCPUs (AMD EPYC).", "RPBE relaxation of a clean slab, 2 runs (80 atoms): 24 to 44 s each on one H100.", "RPBE single point of a clean slab, with the search for lower states, in the DFT code (80 atoms): 39 s on one H100.", "RPBE states of a free atom in the DFT code (1 atoms): 86 s on 8 vCPUs (AMD EPYC).", "RPBE points that settle a minimum, and its search for lower states, in the DFT code, 3 runs (81 atoms): 61 to 68 s each on one H100.", "RPBE points that settle a saddle, and its search for lower states, in the DFT code, 4 runs (81 atoms): 65 to 82 s each on one H100."]}